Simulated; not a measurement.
{"formula": "CsGaCr2O8", "space_group": "C2/m", "property": "electric field gradients and quadrupole couplings", "method": {"name": "r²SCAN", "program": "dft", "known_error": "In our tests on 74 crystals, 83 quadrupole couplings of various elements lay typically 10% from the measured ones, and within 25% four times in five, though small ones can be far off."}, "notes": ["The gradients are for atoms at rest. Vzz is the tensor's principal value of largest size. A coupling is the size of eQVzz/h, for the isotope's tabulated quadrupole moment Q (Stone, IAEA, INDC(NDS)-0833, 2021). A site's number counts its element's sites in the structure's order.", "The remaining notes are on the crystal's structure and ground state.", "In a chromate or an alkali metal's vanadate, the gap in r²SCAN can be too wide, as four were by 15 to 23% in our tests."], "structure": {"cell": {"a": 8.659, "b": 5.453, "c": 8.467, "beta": 96.25}, "sites": [["Cs", "2a", 0, 0, 0], ["Ga", "2c", 0, 0, 0.5], ["Cr", "4i", 0.3773, 0, 0.6847], ["O", "4i", 0.2264, 0, 0.5512], ["O", "4i", 0.3272, 0, 0.8611], ["O", "8j", 0.017, 0.2498, 0.3368]], "relaxed_in": "r²SCAN", "starting_structure": "a guess, made by putting other elements into a known structure and scaling its cell"}, "values": {"sites": {"Cs": {"Vzz_1e21_V_per_m2": -7.1, "asymmetry": 0.42, "isotope": "133Cs", "quadrupole_coupling_size_MHz": 0.589, "highest_NQR_line_MHz": 0.124}, "Ga": {"Vzz_1e21_V_per_m2": 1.1, "asymmetry": 0.53, "Vzz_axis": "towards a neighbouring O", "isotope": "69Ga", "quadrupole_coupling_size_MHz": 4.55, "highest_NQR_line_MHz": 2.38}, "Cr": {"Vzz_1e21_V_per_m2": 0.73, "asymmetry": 0.31, "isotope": "53Cr", "quadrupole_coupling_size_MHz": 2.64, "highest_NQR_line_MHz": 1.34}, "O1": {"Vzz_1e21_V_per_m2": 4.78, "asymmetry": 0.54, "isotope": "17O", "quadrupole_coupling_size_MHz": 2.96, "highest_NQR_line_MHz": 0.844}, "O2": {"Vzz_1e21_V_per_m2": 2.37, "asymmetry": 0.25, "isotope": "17O", "quadrupole_coupling_size_MHz": 1.46, "highest_NQR_line_MHz": 0.434}, "O3": {"Vzz_1e21_V_per_m2": 6.18, "asymmetry": 0.25, "isotope": "17O", "quadrupole_coupling_size_MHz": 3.82, "highest_NQR_line_MHz": 1.13}}}, "ground_state": {"method": "r²SCAN", "program": "dft", "energy_above_hull_meV_per_atom": 0, "magnetic_order": "none"}, "notes_on_the_results": {"notes": ["By Löwdin's projections, Ga's p orbital along the axis of Vzz holds 0.42 electrons, and the two across it 0.42 each on average. These counts move charge from anions to cations, so they compare only between sites with like neighbours, and to about 0.03 electron. In our tests an imbalance of under 0.2 electron followed the gradient poorly."]}, "run_times": {"this_property": ["r²SCAN single point with electric field gradients (12 atoms, 243 k-points): 25 s on 4 vCPUs (Intel Xeon).", "r²SCAN single point (12 atoms, 243 k-points): 30 s on 4 vCPUs (Intel Xeon).", "Together these used 3.7 vCPU-minutes."]}}